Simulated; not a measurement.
{"formula": "Pu3O5N", "space_group": "C2/c", "property": "relaxed structure and formation energy", "method": {"name": "r²SCAN+U (U = 1 eV on Pu)", "program": "dft", "known_error": "On 18 oxides and halides of Np and Pu in our tests, each left out of the fit of its elements' energies, it missed measured formation enthalpies by 0.04 eV per atom on average, but, partly against estimated enthalpies, it put some halides 0.05 to 0.27 too low."}, "notes": ["A learned potential took the relaxation's first steps, and DFT finished it. No distortion of lower symmetry was looked for, except any that an order of spins or orbitals brings, so the crystal may be unstable against one.", "The values with spin–orbit coupling rest on a further run, with no atom moved and the spins started along c. All the others leave it out.", "The hull is built from a list of measured and predicted phases of these elements, in the same method. Most of those were relaxed by a learned potential and then loosely by DFT, which in a few left the potential's cell as it was.", "The energies of the metals with a U, and of O₂, F₂ and Cl₂, each have a shift that is fitted to measured formation enthalpies.", "The density takes Pu's mass number as 244.", "A label such as Pu1 counts that element's sites, in the structure's order.", "The formation energy is relative to Pu's fitted energy, N₂ molecules and O₂'s fitted energy.", "Our list of phases has no other structure of this formula, so none was compared.", "The moments on plutonium are the spins alone, without the orbital moment, which opposes the spin and is usually as large or larger. The real moments on plutonium, and their order, may be quite different, or they may vanish.", "Plutonium has no stable isotope, so this crystal is radioactive.", "The formation energy isn't corrected for spin–orbit coupling.", "r²SCAN+U can choose the wrong magnetic order, or give one to a crystal that really has none."], "caution": "Some of these results are doubtful; see the notes after them.", "values": {"formation_energy_eV_per_atom": -3.093, "energy_above_hull_meV_per_atom": 90, "band_gap_eV": 0.0, "states_at_fermi_level_per_eV_per_atom": 0.03, "unenhanced_sommerfeld_coefficient_mJ_per_K2_per_mol_of_atoms": 0.07, "density_g_per_cm3": 11.69, "volume_Å3_per_atom": 13.04, "magnetic_order": "ferromagnetic", "kind_of_order_is_decided_in_this_method": true, "net_moment_μB_per_formula_unit": 11.0, "band_gap_with_spin_orbit_eV": 0.0, "states_at_fermi_level_with_spin_orbit_per_eV_per_atom": 0.016, "dimensions_of_bonding": 3, "is_polar": false, "nearest_neighbours_Å": {"Pu–N": 2.21, "Pu–O": 2.29}, "neighbours": {"Pu1": "2 N at 2.21 Å and 6 O (2 at 2.33, 2 at 2.36 and 2 at 2.39 Å) [PuN₂O₆ cube]", "Pu2": "7 O at 2.29 to 2.38 Å and 1 N at 2.44 Å [PuO₇N cube]", "N": "4 Pu (2 at 2.21 and 2 at 2.44 Å)", "O1": "4 Pu (2 at 2.29 and 2 at 2.39 Å)", "O2": "4 Pu (1 at 2.32, 2 at 2.33 and 1 at 2.38 Å)", "O3": "4 Pu at 2.30 to 2.36 Å"}, "shortest_distances_of_other_pairs_Å": {"Pu–Pu": 3.77}, "lowest_mixture_of_other_formulas": [{"formula": "PuO2", "space_group": "Fm-3m", "share_of_atoms": 0.556, "formation_energy_eV_per_atom": -3.613, "structure_is_from": "the Materials Project"}, {"formula": "Pu4O5N2", "space_group": "I4cm", "share_of_atoms": 0.407, "formation_energy_eV_per_atom": -2.885, "structure_is_by_analogy": true}, {"formula": "N2", "share_of_atoms": 0.037}], "energy_above_that_mixture_meV_per_atom": 90}, "structure": {"cell": {"a": 12.108, "b": 5.413, "c": 7.536, "beta": 108.07}, "sites": [["Pu", "4a", 0, 0, 0], ["Pu", "8f", 0.1661, 0.4943, 0.3328], ["N", "4e", 0, 0.2135, 0.25], ["O", "4e", 0, 0.7276, 0.25], ["O", "8f", 0.1651, 0.249, 0.0782], ["O", "8f", 0.1675, 0.2527, 0.5877]], "relaxed_in": "r²SCAN+U (U = 1 eV on Pu)", "before_relaxation": {"source": "a calculated one from the Alexandria database", "space_group": "C2/c", "cell": {"a": 11.974, "b": 5.353, "c": 7.559, "beta": 108.39}, "sites": [["Pu", "4a", 0, 0, 0], ["Pu", "8f", 0.1639, 0.4929, 0.3319], ["N", "4e", 0, 0.2421, 0.25], ["O", "4e", 0, 0.7421, 0.25], ["O", "8f", 0.1672, 0.2459, 0.0818], ["O", "8f", 0.1673, 0.2539, 0.5854]]}}, "notes_on_the_results": {"notes": ["The states at the Fermi level are averaged over about 0.1 eV. Its bands overlap so little that this average may be what gives it most of them, so they and the Sommerfeld coefficient are only rough.", "Through its 2 N and 6 O, Pu1 shares edges with 12 Pu. Through its 1 N and 7 O, Pu2 shares edges with 12 Pu.", "The gap depends on the magnetic order: on the k-points of the final runs in r²SCAN+U, an order with opposed spins at +5.6 meV per Pu has a gap of about 0.3 eV, where the given order has none.", "Occupations of the f shells' natural orbitals, out of 1 for each spin, with U = 1 eV on Pu: Pu1, majority 0.99 × 2, 0.97, 0.76, 0.23, 0.19, 0.14 and minority 0.21, 0.10, 0.09, 0.08, 0.04 × 2, 0.03; Pu2, majority 0.99 × 2, 0.98, 0.96, 0.21, 0.12, 0.11 and minority 0.16, 0.07 × 2, 0.05, 0.04 × 3. These 5f orbitals are found without spin–orbit coupling, which would mix them, so the real states are combinations of them.", "The electrons with a U may settle in several states, and this is the lowest that a search found in this cell.", "It has no gap, as the valence and conduction bands overlap, by at least 0.08 eV.", "With spin–orbit coupling any gap is at most 0.03 eV.", "The crystal comes out as a metal with its U, which suits insulators: a U favours moments, and an order of charges or orbitals that would open a gap can be missed."]}, "run_times": {"relaxation_and_ground_state": ["The learned potential PET-OMat, first guess at the structure, which DFT may not use (18 atoms): 13 s on 4 vCPUs (AMD EPYC).", "r²SCAN+U single point, 4 runs (18 atoms, spin-polarised): from 89 s (30 k-points, light settings) to 4.1 min (36 k-points) on 4 vCPUs (Intel Xeon), summing to 13 min.", "r²SCAN+U single point, 13 runs (spin-polarised, light settings): from 86 s (18 atoms, 120 k-points) to 20 min (36 atoms, 60 k-points) on 16 vCPUs, summing to 90 min.", "r²SCAN+U single point, 4 runs (spin-polarised): from 7.3 min (36 atoms, 60 k-points, light settings) to 27 min (36 atoms, 200 k-points) on 32 vCPUs (Intel Xeon), summing to 72 min.", "r²SCAN+U search for the lowest filling of the orbitals, 2 runs (18 atoms, 15 k-points, spin-polarised, light settings): 2.6 to 6.4 min each on 4 vCPUs (Intel Xeon).", "r²SCAN+U relaxation, 6 runs (spin-polarised): from 7.0 min (18 atoms, 400 k-points, 2 steps) to 78 min (36 atoms, 48 k-points, 15 steps) on 16 vCPUs, summing to 2.9 h.", "r²SCAN+U single point, with its SCF unconverged (36 atoms, 200 k-points, spin-polarised): 25 min on 16 vCPUs (Intel Xeon).", "r²SCAN+U single point with band energies, 4 runs (18 atoms, 400 k-points, spin-polarised): from 5.4 min (bands at 15 k-points) to 9.1 min (bands at 10 k-points) on 16 vCPUs (Intel Xeon), summing to 30 min.", "r²SCAN+U single point with density of states (18 atoms, 108 k-points, 864-point k-mesh for the density of states, spin-polarised): 3.2 min on 16 vCPUs (Intel Xeon).", "r²SCAN+U+SOC single point with density of states (18 atoms, 108 k-points, 864-point k-mesh for the density of states): 22 min on 16 vCPUs (Intel Xeon).", "r²SCAN+U+SOC single point with band energies (18 atoms, 108 k-points, bands at 20 k-points): 43 min on 16 vCPUs (Intel Xeon).", "Together these used 143 vCPU-hours."]}}